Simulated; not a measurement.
{"formula": "AgBiO2", "space_group": "P2_1/m", "property": "infrared spectrum", "method": {"name": "r²SCAN+rVV10, from the harmonic vibrations at Γ and the Born charges, with the response to a field in r²SCAN", "program": "dft", "known_error": "In our tests of r²SCAN on 200 measured infrared and Raman lines of 41 crystals, half of the frequencies were within 1.6% and nine in ten within 7%, soft ones worst, but no intensity was compared with a measurement."}, "notes": ["By symmetry, the optical modes are 8Ag + 4Bg, seen in Raman spectra alone; and 3Au + 6Bu, seen in infrared spectra alone.", "Only a few kinds of bond are examined in naming a mode's motion, so it may also stretch others.", "The lines are at their harmonic, transverse frequencies. Stability away from Γ wasn't calculated. Intensities are areas, averaged over directions and for a mole of the formula as it's written. A relative one has the largest as 100, and is null where symmetry forbids the line. Brackets give the direction of the field that is absorbed. Only the main shares of the kinetic energy are given.", "The values leave out spin–orbit coupling.", "The remaining notes are on the crystal's structure and ground state.", "r²SCAN+rVV10 puts Cu's and Ag's filled d levels too high, so such a compound's gap is typically 0.8 to 1.5 eV too narrow, and can close.", "With spin–orbit coupling a gap in r²SCAN+rVV10 is usually too narrow, so it needn't be nearer the real one than the gap without."], "caution": "The crystal's structure or ground state is in some doubt; see the notes after the results.", "structure": {"cell": {"a": 5.816, "b": 3.49, "c": 6.735, "beta": 101.22}, "sites": [["Ag", "2e", 0.1952, 0.25, 0.092], ["Bi", "2e", 0.7326, 0.25, 0.3838], ["O", "2e", 0.0933, 0.25, 0.3735], ["O", "2e", 0.3113, 0.25, 0.8201]], "relaxed_in": "r²SCAN+rVV10", "starting_structure": "a calculated one from the Alexandria database"}, "values": {"infrared_active_lines": 9, "strongest_line_cm-1": 190, "its_intensity_km_per_mol": 858, "total_intensity_km_per_mol": 2750, "highest_polar_longitudinal_frequency_cm-1": 627, "lines": [{"frequency_cm-1": 54, "symmetry": "Bg", "relative_intensity": null, "raman_active": true, "kinetic_energy": "Bi 96%"}, {"frequency_cm-1": 55, "symmetry": "Au (∥ b)", "relative_intensity": 4, "raman_active": false, "kinetic_energy": "Ag 65%, Bi 34%"}, {"frequency_cm-1": 61, "symmetry": "Ag", "relative_intensity": null, "raman_active": true, "kinetic_energy": "Bi 53%, Ag 33%"}, {"frequency_cm-1": 74, "symmetry": "Bu (⊥ b)", "relative_intensity": 0, "raman_active": false, "kinetic_energy": "Ag 69%, Bi 29%"}, {"frequency_cm-1": 81, "symmetry": "Bg", "relative_intensity": null, "raman_active": true, "kinetic_energy": "Ag 98%"}, {"frequency_cm-1": 102, "symmetry": "Ag", "relative_intensity": null, "raman_active": true, "kinetic_energy": "Ag 96%"}, {"frequency_cm-1": 126, "symmetry": "Ag", "relative_intensity": null, "raman_active": true, "kinetic_energy": "Bi 46%, O 30%, Ag 24%"}, {"frequency_cm-1": 143, "symmetry": "Ag", "relative_intensity": null, "raman_active": true, "kinetic_energy": "Bi 83%"}, {"frequency_cm-1": 190, "symmetry": "Au (∥ b)", "relative_intensity": 100, "raman_active": false, "kinetic_energy": "O 92%", "motion": "stretches Bi–O"}, {"frequency_cm-1": 191, "symmetry": "Bu (⊥ b)", "relative_intensity": 4, "raman_active": false, "kinetic_energy": "Ag 42%, O 30%, Bi 28%"}, {"frequency_cm-1": 204, "symmetry": "Bu (⊥ b)", "relative_intensity": 27, "raman_active": false, "kinetic_energy": "O 69%, Ag 16%, Bi 16%"}, {"frequency_cm-1": 260, "symmetry": "Ag", "relative_intensity": null, "raman_active": true, "kinetic_energy": "O 64%, Ag 23%"}, {"frequency_cm-1": 293, "symmetry": "Bg", "relative_intensity": null, "raman_active": true, "kinetic_energy": "O 100%", "motion": "stretches Bi–O"}, {"frequency_cm-1": 375, "symmetry": "Au (∥ b)", "relative_intensity": 45, "raman_active": false, "kinetic_energy": "O 98%", "motion": "stretches Bi–O"}, {"frequency_cm-1": 378, "symmetry": "Bg", "relative_intensity": null, "raman_active": true, "kinetic_energy": "O 98%", "motion": "stretches Bi–O"}, {"frequency_cm-1": 399, "symmetry": "Ag", "relative_intensity": null, "raman_active": true, "kinetic_energy": "O 95%", "motion": "stretches Bi–O"}, {"frequency_cm-1": 423, "symmetry": "Bu (⊥ b)", "relative_intensity": 54, "raman_active": false, "kinetic_energy": "O 92%", "motion": "stretches Bi–O"}, {"frequency_cm-1": 477, "symmetry": "Bu (⊥ b)", "relative_intensity": 20, "raman_active": false, "kinetic_energy": "O 98%", "motion": "stretches Bi–O and Ag–O"}, {"frequency_cm-1": 561, "symmetry": "Bu (⊥ b)", "relative_intensity": 67, "raman_active": false, "kinetic_energy": "O 92%", "motion": "stretches Ag–O and Bi–O"}, {"frequency_cm-1": 562, "symmetry": "Ag", "relative_intensity": null, "raman_active": true, "kinetic_energy": "O 94%", "motion": "stretches Ag–O and Bi–O"}, {"frequency_cm-1": 570, "symmetry": "Ag", "relative_intensity": null, "raman_active": true, "kinetic_energy": "O 98%", "motion": "stretches Ag–O and Bi–O"}]}, "ground_state": {"method": "r²SCAN+rVV10", "program": "dft", "energy_above_hull_meV_per_atom": 48, "magnetic_order": "none"}, "notes_on_the_results": {"notes": ["The Born charges, as means over directions and each element's atoms, are 1.01 for Ag, 4.01 for Bi and −2.51 for O. A line's dipole needn't follow from the mean Born charges, since their principal values run from 0.50 to 1.98 for Ag, from 2.47 to 5.48 for Bi and from −3.60 to −1.46 for O.", "The remaining notes are on the crystal's structure and ground state.", "Another structure of this formula, one from the Materials Project in space group P2_1/m too but with its atoms arranged differently, lies 22 meV per atom below the crystal."]}, "run_times": {"this_property": ["r²SCAN+rVV10 finite-difference Γ-point phonons with their ground state (8 atoms, 100 k-points): 49 s on 16 vCPUs (Intel Xeon).", "r²SCAN DFPT permittivity and Born charges with their ground state (8 atoms, 100 k-points, further k-points of its own for the field's response): 17 s on 16 vCPUs (Intel Xeon).", "Together these used 18 vCPU-minutes."]}}